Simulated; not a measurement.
{"formula": "Cu3AsS4", "space_group": "Pmn2_1", "property": "point defect", "of": {"defect": "Mg on Cu's site", "site": ["Cu", "2a", 0, 0.1595, 0]}, "method": {"name": "r²SCAN supercell at one k-point, searched from several starting structures in PBEsol, corrected for its size, and set against HSE06's band edges", "program": "VASP 6.6.1, with our DFT code for the band edges and the permittivity, and pydefect 0.10.1 for the correction", "known_error": "Twenty donors' levels were 0.15 eV from measured ones on average, but the seven deeper than 0.1 eV were 0.4 off and the worst 1.4; formation energies were 0.5 eV off for Schottky and Frenkel pairs, nearly all in halides, and a like calculation of neutral oxygen vacancies was 0.8 eV off."}, "notes": ["Only the nearest neighbours are listed, so longer bonds may be left out.", "The remaining notes are on the crystal's structure and ground state.", "r²SCAN puts Cu's and Ag's filled d levels too high, so such a compound's gap is typically 0.6 to 1.1 eV too narrow, and can close."], "caution": "Some of these results are doubtful; see the notes after them.", "structure": {"cell": {"a": 7.373, "b": 6.407, "c": 6.127}, "sites": [["Cu", "2a", 0, 0.1595, 0], ["Cu", "4b", 0.2494, 0.3285, 0.5047], ["As", "2a", 0, 0.83, 0.498], ["S", "2a", 0, 0.1575, 0.3719], ["S", "2a", 0, 0.8268, 0.8646], ["S", "4b", 0.2489, 0.6626, 0.3747]], "relaxed_in": "r²SCAN", "starting_structure": "a measured one from the Crystallography Open Database"}, "values": {"host_band_gap_eV": 0.94, "stable_charges": [1, 0], "further_charges_may_be_stable": true, "transition_levels": [{"charges": "+1/0", "above_valence_band_eV": null, "below_conduction_band_eV": null}], "formation_energy_with_fermi_level_at_valence_band_top_eV": {"+1": 0.42, "0": null}, "formation_energy_with_fermi_level_in_mid_gap_eV": 0.9, "growth_for_these_energies": {"favours_the_defect": "most", "chemical_potentials_from_elements_at_0_K_eV": {"Mg": -3.35, "Cu": -0.58}, "in_equilibrium_with": ["the phases into which the crystal would decompose, in its place", "elemental S", "solid Cu₉As₄S₁₂ (structure by analogy)", "solid MgS from the Materials Project"]}}, "ground_state": {"method": "r²SCAN", "program": "our DFT code", "energy_above_hull_meV_per_atom": 24, "magnetic_order": "none"}, "notes_on_the_results": {"notes": ["Charges from +1 to −1 were calculated, in a supercell of 64 atoms whose images lie 11.5 Å apart. There, at one mean-value k-point, away from Γ, VASP relaxed nine defect structures with PBEsol, and then, with r²SCAN, the best at each charge that the defect held. A relaxation stops, often at its first step in the second functional, once it is predicted to gain under 4 meV more in the first or 8 meV in the second, and that gain is counted. One that runs out of steps may have up to 50 meV left. The size correction (after Kumagai and Oba) uses a static permittivity of 13.2 to 14.4 by axis, from our DFT code's perturbation theory with r²SCAN. That functional gives this crystal a direct gap of only 0.16 eV, so the permittivity is a rough one, from a coarse k-mesh that avoids the points of high symmetry. Of two sites it is on the one that is lowest at a charge of +1, by 0.07 eV in PBEsol. Its other charges were started only there, and on another site its levels may differ.", "Aligned by the mean electrostatic potential, HSE06's valence-band top lies 0.61 eV below r²SCAN's, and its conduction-band bottom 0.15 eV above r²SCAN's, whose gap is 0.18 eV with the supercell's settings. Unless it is said below, a deep level stays put while those edges move, so its depth changes by that edge's shift.", "The level (+1/0) isn't settled: at a charge of 0, not every starting structure settled in the search for a distortion that traps its electron. It isn't known whether the defect can turn negative.", "At a charge of +1, it has 4 S at 2.42 to 2.45 Å, where Cu had 4 S at 2.28 to 2.31 Å.", "These energies put the crystal 24 meV per atom above its competing phases of other formulas, which is within the functional's error, so it is taken as level with them, which narrows the chemical potentials' range or fixes them.", "These further numbers aren't settled. A state at a charge of 0 isn't counted, since some of the charge is in a band. If it is counted, then by r²SCAN's own states, at +1, 0 and −1, (+1/0) lies 0.03 eV below the conduction-band bottom. A carrier in a wide orbital is counted from its band edge there, and moves with it from r²SCAN to HSE06. The energy of so spread an electron depends on the cell. At its one k-point, the perfect crystal's lowest empty level lies 0.19 eV above the conduction-band bottom.", "These numbers aren't settled, and are only for information. With the Fermi level at the valence-band top, the formation energy came out at 1.35 eV or less at a charge of 0. A bound isn't a run's energy, but that of the next charge with a weakly bound carrier added.", "Another form of this crystal is 2 meV per atom lower, so this one may be unstable to a distortion that this supercell can't hold."]}, "run_times": {"this_property": ["Our DFT code, r²SCAN single point (16 atoms, 36 k-points): 14 s on 4 vCPUs (AMD EPYC).", "Our DFT code, HSE06 single point with band energies, 2 runs (16 atoms, 54 k-points): 2.5 min (bands at 2 k-points) and 2.8 min (bands at 4 k-points) on 16 vCPUs (AMD EPYC).", "Our DFT code, HSE06 single point (16 atoms, 54 k-points): 87 s on 16 vCPUs (AMD EPYC).", "Our DFT code, r²SCAN single point with band energies (16 atoms, 64 k-points, bands at 4 k-points): 14 s on 4 vCPUs (AMD EPYC).", "Our DFT code, r²SCAN DFPT permittivity and Born charges with their ground state (16 atoms, 36 k-points): 4.2 min on 16 vCPUs (AMD EPYC).", "Our DFT code, r²SCAN DFPT Γ-point phonons with their ground state (16 atoms, 36 k-points): 45 min on 16 vCPUs (AMD EPYC).", "pydefect, finite-size charge corrections, 9 runs: 2 to 4 s each on 4 vCPUs, summing to 24 s.", "Its runs, timed or not, include those on the perfect crystal, and any on an element, but not those behind its hull of competing phases."]}}